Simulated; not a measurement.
{"series": "Crystals of M(C16H34N2O2)(OiPr)2 (C16H34N2O2 is CN(CCN(C)CC([O-])C(C)(C)C)CC([O-])C(C)(C)C; OiPr is CC(C)[O-])", "what_changes": "the metal M, or the crystal's form", "about": "These values are gathered from the members' own records, and the series may have further members that aren't given here. A pair of members is compared in the methods that have both. The methods disagree on it if two put it in opposite orders, each by more than any stated margin, and it's otherwise too close to tell if one is within that margin. Signs are counted likewise. A percentage is null where the mean size is within the margin. Agreement between methods doesn't show that they're right.", "quantities": [{"quantity": "the static energy of sublimation, in kJ/mol", "methods_and_checks": ["Plane-wave PAW DFT in VASP 6.6.1, at 520 eV, without spin–orbit coupling. rev-vdW-DF2 relaxed the crystal, with its cell and in its starting symmetry unless a mode at Γ proved clearly unstable, and the free molecule. r²SCAN-D4, r²SCAN+rVV10 and, in all but the dearest crystals, PBE0-D4 are single points on those structures. The compound is taken to stay this crystal and to evaporate whole: melting, other crystal forms, the loss of a ligand and decomposition weren't calculated, so a value doesn't show that it can be sublimed. In a check against measurements, rev-vdW-DF2 met our marks for enthalpies and temperatures, but missed our mark for changes between like compounds. They're mostly halides, carbonyls, cyclopentadienyls and β-diketonates, with no amide or alkoxide. Some vibrations, single points and gases' shapes were redone after its first scores. On 69 measured crystals the enthalpy's mean error was 13% in rev-vdW-DF2, 13% in r²SCAN-D4, 19% in r²SCAN+rVV10 and 11% in PBE0-D4, with biases of +8%, +3%, +17% and +3%. Part of that is the measurements', as two of one compound differ by 13% on average, in the 39 that have several. In rev-vdW-DF2 the change between 92 like pairs was off by 14 kJ/mol (81% of its mean size), with the right sign in 40 of the 53 changes of 10 kJ/mol or more. On 29, the kelvins at which a measured pressure is reached were off by 8%, 12%, 8% and 12%, in that order of methods, and the pressures by a mean 1.0, 1.6, 1.0 and 1.7 powers of ten. For the 16 metal-organics, hypothetical packings included, log10 of the calculated pressure over the measured one averaged +1.2, +1.9, +0.1 and +2.4, and 9 M(acac)3's entropies of sublimation were 12 to 20% too high, which r²SCAN+rVV10's high enthalpies offset. Hypothetical packings were off by 24% in 25 enthalpies and 15% in 6 temperatures, in rev-vdW-DF2. The worst temperature, ZrBr4's, was off by -44%."], "members": [{"member": "Ti(C16H34N2O2)(OiPr)2 in P-1, COD 7052059", "rev-vdW-DF2": 138.2, "r²SCAN-D4": 119.8, "r²SCAN+rVV10": 143.3, "PBE0-D4": 111.7}, {"member": "Zr(C16H34N2O2)(OiPr)2 in P-1, hypothetical, packed as its analogue in COD 7052059", "rev-vdW-DF2": 138.6, "r²SCAN-D4": 118.8, "r²SCAN+rVV10": 142.9, "PBE0-D4": 109.4}, {"member": "Hf(C16H34N2O2)(OiPr)2 in P-1, hypothetical, packed as its analogue in COD 7052059", "rev-vdW-DF2": 140.9, "r²SCAN-D4": 121.3, "r²SCAN+rVV10": 146.1, "PBE0-D4": 113.0}], "agreement": {"margin": 2.0, "all methods": {"on_each_member's_sign": {"agree": 3, "disagree": 0}, "on_each_pair's_order": {"agree": 1, "disagree": 0, "too_close_to_tell": 2}}, "r²SCAN-D4 against rev-vdW-DF2": {"on_each_member's_sign": {"agree": 3, "disagree": 0}, "on_each_pair's_order": {"agree": 1, "disagree": 0, "too_close_to_tell": 2}, "mean_difference": -19.3, "mean_absolute_difference_as_percent_of_the_mean_size": 13.8, "mean_absolute_difference_in_changes_between_members_as_percent_of_their_mean_size": null}, "r²SCAN+rVV10 against rev-vdW-DF2": {"on_each_member's_sign": {"agree": 3, "disagree": 0}, "on_each_pair's_order": {"agree": 2, "disagree": 0, "too_close_to_tell": 1}, "mean_difference": 4.87, "mean_absolute_difference_as_percent_of_the_mean_size": 3.5, "mean_absolute_difference_in_changes_between_members_as_percent_of_their_mean_size": null}, "PBE0-D4 against rev-vdW-DF2": {"on_each_member's_sign": {"agree": 3, "disagree": 0}, "on_each_pair's_order": {"agree": 1, "disagree": 0, "too_close_to_tell": 2}, "mean_difference": -27.9, "mean_absolute_difference_as_percent_of_the_mean_size": 20.0, "mean_absolute_difference_in_changes_between_members_as_percent_of_their_mean_size": null}}}]}